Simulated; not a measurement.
{"formula": "La2Pd4GaSb3", "space_group": "P-4m2", "property": "plasma frequency and Fermi velocity", "method": {"name": "r²SCAN", "program": "The DFT code and BoltzTraP2 26.3.1", "known_error": "In our tests on 28 metals, its plasma frequencies missed the measured ones by 13% in the median and were mostly too high, most of all in the magnets Fe and FeSn, at 1.7 and 2.6 times the measured."}, "notes": ["BoltzTraP2 interpolated the bands from 234 irreducible k-points. The sums over the Fermi surface are at 300 K, without spin–orbit coupling. The plasma frequency is Drude's, unscreened. All electrons are taken to have one mean free path λ, which isn't calculated. Correlations that make electrons heavier are left out."], "values": {"plasma_frequency_eV": 4.22, "rms_fermi_velocity_1e5_m_per_s": 5.92, "resistivity_times_mean_free_path_1e-16_ohm_m2": 17.3, "lowest_plasma_frequency_eV": 3.37, "highest_plasma_frequency_eV": 4.59, "resistivity_times_mean_free_path_along_best_axis_1e-16_ohm_m2": 14.6, "resistivity_times_mean_free_path_along_worst_axis_1e-16_ohm_m2": 27.6}, "structure": {"cell": {"a": 4.536, "c": 10.675}, "sites": [["La", "2g", 0, 0.5, 0.2488], ["Pd", "1a", 0, 0, 0], ["Pd", "1b", 0.5, 0.5, 0], ["Pd", "2g", 0, 0.5, 0.6212], ["Ga", "1c", 0.5, 0.5, 0.5], ["Sb", "1d", 0, 0, 0.5], ["Sb", "2g", 0, 0.5, 0.8657]], "relaxed_in": "r²SCAN", "starting_structure": "a calculated one from the Alexandria database"}, "ground_state": {"method": "r²SCAN", "program": "dft", "energy_above_hull_meV_per_atom": 15, "magnetic_order": "none"}, "notes_on_the_results": {"notes": ["The plasma frequency is 4.59 eV in the ab plane and 3.37 along c, with a root mean square of 4.22. On their own k-mesh, these sums have 0.43 states per eV and atom at the Fermi level.", "The resistivity times λ is 14.6 × 10⁻¹⁶ Ω m² in the ab plane and 27.6 along c, with a harmonic mean of 17.3."]}, "run_times": {"this_property": ["r²SCAN single point with band energies (10 atoms, 196 k-points, bands at 42 k-points): 40 s on 4 vCPUs (AMD EPYC).", "r²SCAN single point with band energies, 4 runs (10 atoms, 196 k-points): from 14 s (bands at 105 k-points) to 40 s (bands at 320 k-points) on 16 vCPUs (AMD EPYC), summing to 1.8 min.", "BoltzTraP2, band interpolation and Boltzmann transport, 3 runs (10 atoms, 5 bands): from 6 s (42 irreducible k-points) to 7 s (105 irreducible k-points) on 4 vCPUs (AMD EPYC), summing to 19 s.", "Together these used 33 vCPU-minutes."]}}